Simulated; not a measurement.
{"formula": "CaMnIrGe2", "space_group": "I-4m2", "property": "surface energy and work function", "of": {"face": "(1 0 3)", "terminations": ["half a plane of Mn, with Ir at 1.38 Å beneath it as cut", "half a plane of Mn, with Ge at 0.27 Å beneath it as cut"]}, "method": {"name": "r²SCAN on a slab", "program": "dft", "known_error": "In our r²SCAN tests on four faces of Fe and Ni, work functions were 0.25 to 1.0 eV too low, and Fe's mean surface energy matched measurement; other magnets' are untested."}, "notes": ["The slab was started in the crystal's magnetic order, and no other was tried at the face.", "The surface stress is rough: in our test on one face of a metal, it went from 0.8 to 1.9 N/m with the mesh and the thickness.", "The moments are sizes, for each element's outermost atoms, however deep those lie. Each is within a sphere whose radius is about 0.4 of its atom's shortest bond, so a change in that bond at the face changes the value by that alone.", "The cut leaves half of one plane on each side, and a face that ends in a whole plane can have very different values.", "The slab's two sides differ, so its energy and stress are their means, and any pair of numbers is in the order of the terminations.", "The slab is bare and stoichiometric. A learned potential (PET-OMat) chose its cut and starting positions, from which r²SCAN relaxed it, with its middle held. A reconstruction may have been missed, and no other thickness was tried.", "The values leave out spin–orbit coupling.", "The remaining notes are on the crystal's structure and ground state.", "A non-collinear magnetic order, of which none was calculated, may be lower.", "r²SCAN can give a metal moments that are too large, or that the real one lacks, and can choose the wrong order."], "caution": "Some of these results are doubtful; see the notes after them.", "values": {"mean_surface_energy_J_per_m2": 1.15, "work_function_eV": [3.75, 3.7], "mean_tensile_surface_stress_averaged_over_directions_N_per_m": 0.4, "outer_atoms_move_out_from_slab_middle_A": [{"Mn": -0.36}, {"Mn": -0.24}], "moment_within_spheres_of_topmost_atoms_μB": [{"Mn": 4.05}, {"Mn": 3.72}], "their_moment_within_spheres_in_the_crystal_μB": [{"Mn": 3.44}, {"Mn": 3.44}]}, "structure": {"cell": {"a": 4.05, "c": 10.919}, "sites": [["Ca", "2a", 0, 0, 0], ["Mn", "2c", 0, 0.5, 0.25], ["Ir", "2d", 0, 0.5, 0.75], ["Ge", "4e", 0, 0, 0.3821]], "relaxed_in": "r²SCAN", "starting_structure": "a calculated one from the Alexandria database", "slab": {"atoms": 40, "thickness_A": 10.8, "surface_cell": {"a": 8.11, "b": 8.41, "gamma": 103.9}}}, "ground_state": {"method": "r²SCAN", "program": "dft", "energy_above_hull_meV_per_atom": 3, "magnetic_order": "antiferromagnetic"}, "notes_on_the_results": {"notes": ["Relaxing forms new Mn–Mn bonds of 2.49 Å.", "It moves Mn atoms by up to 2.5 Å, so the values are of a face that has rearranged, and may no longer end as it was cut.", "The cut breaks 12.1 Ca–Ge (3.14 Å), 9.1 Ca–Ir (3.38 to 3.41 Å), 9.1 Ca–Mn (3.39 to 3.41 Å), 6.0 Mn–Ge (2.47 to 2.50 Å), 6.0 Mn–Ir (2.86 to 2.87 Å), 3.0 Ge–Ge (2.58 Å) and 3.0 Ir–Ge (2.49 Å) bonds per nm², for the two new faces together.", "Another cut of this face gives 1.11 J/m², as the mean of its two sides.", "The remaining notes are on the crystal's structure and ground state.", "In its magnetic order, a distortion shifts atoms by up to 0.02 Å, which is averaged out in the structure that is given."]}, "run_times": {"this_property": ["The learned potential PET-OMat, first guess at the structure, which DFT may not use (10 atoms): 7 s on 4 vCPUs (AMD EPYC).", "The learned potential PET-OMat, screening and relaxations of candidate slabs, 4 runs: from 45 s (at most 96 atoms, 1 face) to 1.7 min (at most 96 atoms, 12 faces) on 16 vCPUs, summing to 4.8 min.", "r²SCAN relaxation in a fixed cell, 6 runs (spin-polarised, cell with vacuum): from 57 s (20 atoms, 45 k-points, 4 steps) to 9.4 min (40 atoms, 30 k-points, 5 steps) on 16 vCPUs, summing to 23 min.", "r²SCAN single point, 12 runs (spin-polarised): from 94 s (10 atoms, 1,176 k-points) to 6.4 min (20 atoms, 567 k-points) on 16 vCPUs, summing to 39 min.", "Together these used 18 vCPU-hours.", "These runs were for 6 cuts of its faces together."]}}